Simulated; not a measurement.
{"formula": "KMgRhF6", "space_group": "Imma", "property": "orbital make-up of the electronic states", "method": {"name": "r²SCAN, with Löwdin's projections of the states", "program": "our DFT code", "known_error": "In our tests on 61 crystals, our DFT code and VASP agreed within 0.05 eV on a centre and 1 point on a share nine times in ten, but another choice of orbitals often changes a share by 10 to 60% of itself, and typically moves a centre by 0.1 eV, or by 0.3 for an early metal's d and 0.7 for a metal's p."}, "notes": ["Our DFT code projects the states on free atoms' orbitals, made orthogonal by Löwdin's method, and our own script averages over energy, so counts and shares are approximate.", "A shell's centre is the mean energy of the middle 80% of its filled states, over all its element's atoms, and its marks are the means around their 10% and 90% points. Its count includes its share of the bonds, so a formally empty shell has one too.", "What a shell has below the lowest energy that is counted, as in the 2s bands of N, O and F, is left out, so its count can be short.", "Energies are from the valence-band top, and states are counted down to −12 eV, or −17 for K 3p. A shell may have gaps between its marks, so its centre is a mean and needn't be a level. Weight in a distant band can pull a mark far out, and the centre too.", "The shares of the highest filled and the lowest empty state are means over any states that are degenerate with them. Those within 0.3 eV can differ, since a flatter band nearby can outweigh that state.", "The rest of the states lies in shells that aren't named, such as most elements' outer s, or in no orbital, as between the atoms. Most metals' empty p shells aren't projected on, so their neighbours' counts and shares take in part of that weight.", "The remaining notes are on the crystal's structure and ground state.", "In our tests on compounds of Rh, Ir, Pd, Pt or Au with oxygen or a halogen, the gap in r²SCAN was typically 30 to 50% narrower than HSE06's, which may itself be too wide."], "values": {"filled_shells": {"K 3p": {"electrons_per_atom": 6.0, "centre_eV": -12.6, "lower_mark_eV": -12.7, "upper_mark_eV": -12.5}, "Rh 4d": {"electrons_per_atom": 7.0, "centre_eV": -1.97, "lower_mark_eV": -6.3, "upper_mark_eV": -0.2}, "F 2p": {"electrons_per_atom": 5.7, "centre_eV": -4.2, "lower_mark_eV": -6.1, "upper_mark_eV": -2.6}}, "shares_within_0.3_eV_of_the_valence_band_top_percent": {"Rh 4d": 74, "F 2p": 25, "the rest": 2}, "shares_within_0.3_eV_of_the_conduction_band_bottom_percent": {"Rh 4d": 71, "F 2p": 22, "the rest": 7}, "shares_of_the_highest_filled_state_percent": {"Rh 4d": 72, "F 2p": 27, "the rest": 2}, "shares_of_the_lowest_empty_state_percent": {"Rh 4d": 72, "F 2p": 21, "the rest": 7}}, "structure": {"cell": {"a": 7.186, "b": 7.187, "c": 10.414}, "sites": [["K", "4e", 0, 0.25, 0.5722], ["Mg", "4c", 0.25, 0.25, 0.25], ["Rh", "4a", 0, 0, 0], ["F", "4e", 0, 0.25, 0.3105], ["F", "4e", 0, 0.25, 0.9189], ["F", "16j", 0.2074, 0.0524, 0.1189]], "relaxed_in": "r²SCAN", "starting_structure": "a calculated one from the Alexandria database"}, "ground_state": {"method": "r²SCAN", "program": "our DFT code", "energy_above_hull_meV_per_atom": 16, "magnetic_order": "none"}, "notes_on_the_results": {"notes": ["The highest energy at which K 3p holds most of the states is −12.53 eV, and the next band begins 4.90 eV above that."]}, "run_times": {"this_property": ["Our DFT code, r²SCAN single point with density of states (18 atoms, 5×5×5 k-mesh, 11×11×11 k-mesh for the density of states): 53 s on 16 vCPUs (Intel Xeon)."]}}